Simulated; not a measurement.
{"formula": "Ca3Y3ScS8", "space_group": "R-3m", "property": "plasma frequency and Fermi velocity", "method": {"name": "r²SCAN", "program": "The DFT code and BoltzTraP2 26.3.1", "known_error": "In our tests on 28 metals, its plasma frequencies missed the measured ones by 13% in the median and were mostly too high, most of all in the magnets Fe and FeSn, at 1.7 and 2.6 times the measured."}, "notes": ["BoltzTraP2 interpolated the bands from 189 irreducible k-points. The sums over the Fermi surface are at 300 K, without spin–orbit coupling. The plasma frequency is Drude's, unscreened. All electrons are taken to have one mean free path λ, which isn't calculated. Correlations that make electrons heavier are left out."], "structure": {"cell": {"a": 7.805, "c": 19.551}, "sites": [["Ca", "9d", 0.5, 0, 0.5], ["Y", "9e", 0.5, 0, 0], ["Sc", "3a", 0, 0, 0], ["S", "6c", 0, 0, 0.2516], ["S", "18h", 0.1601, 0.8399, 0.0774]], "relaxed_in": "r²SCAN", "starting_structure": "a calculated one from the Alexandria database"}, "values": {"plasma_frequency_eV": 3.32, "rms_fermi_velocity_1e5_m_per_s": 6.15, "resistivity_times_mean_free_path_1e-16_ohm_m2": 27.9, "lowest_plasma_frequency_eV": 3.09, "highest_plasma_frequency_eV": 3.43, "resistivity_times_mean_free_path_along_best_axis_1e-16_ohm_m2": 27.0, "resistivity_times_mean_free_path_along_worst_axis_1e-16_ohm_m2": 30.0}, "ground_state": {"method": "r²SCAN", "program": "dft", "energy_above_hull_meV_per_atom": 16, "magnetic_order": "none"}, "notes_on_the_results": {"notes": ["The plasma frequency is 3.43 eV in the ab plane and 3.09 along c, with a root mean square of 3.32. On their own k-mesh, these sums have 0.26 states per eV and atom at the Fermi level.", "The resistivity times λ is 27.0 × 10⁻¹⁶ Ω m² in the ab plane and 30.0 along c, with a harmonic mean of 27.9.", "The remaining notes are on the crystal's structure and ground state.", "The ground state's Fermi level lies about 0.9 eV above a gap of about 2.0 eV, with 2 electrons between them for every 15 atoms."]}, "run_times": {"this_property": ["r²SCAN single point with band energies, 5 runs (15 atoms, 5×5×5 k-mesh): from 8 s (bands at 32 k-points) to 21 s (bands at 320 k-points) on 16 vCPUs (AMD EPYC), summing to 73 s.", "BoltzTraP2, band interpolation and Boltzmann transport, 3 runs (15 atoms, 4 bands): from 3 s (32 irreducible k-points) to 3 s (189 irreducible k-points) on 4 vCPUs (AMD EPYC), summing to 9 s.", "Together these used 20 vCPU-minutes."]}}